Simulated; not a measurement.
{"property": "binding energies and charge levels of a defect pair", "host": "In₀.₅Ga₀.₅As, with In and Ga in alternate (001) planes (the real alloy is mostly random)", "formula": "InGaAs2", "space_group": "P-4m2", "defect": "Be on a site of Ga next to Sn on a site of In", "symbol": "Be_Ga–Sn_In", "method": "The defects' values and the gaps are calculated by DFT, and not measured. The main ones are the hybrid HSE06's, with r²SCAN's beside them where those were obtained. The program is the DFT code, a plane-wave PAW code, at 420 eV, with one mean-value k-point in each supercell. In every functional the cell is held at r²SCAN's lattice, and the host's sites and the distances between them are r²SCAN's. At each charge r²SCAN relaxed many starts in the small cell (sites, bonds made or broken, spins and random moves), and the best of those in the main cell. HSE06 then relaxed the best few at the charges that might be stable, with further starts where a carrier might settle on one atom. In the main cell the lowest states' energies add r²SCAN's change from that k-point to a 2×2×2 mesh. Charged cells have Kumagai and Oba's correction (Phys. Rev. B 89, 195205), by our own code, with the static permittivity. Band edges are the perfect crystal's in the same functional, a hybrid's from a coarse mesh plus r²SCAN's change to a fine one, and they aren't shifted to the measured gap. As a check of the size, r²SCAN's lowest structures were relaxed again in the large cell. There is no spin–orbit coupling, dispersion term or vibrational energy. Each run's spin is collinear and fixed. Open shells with no net spin were tried only on dangling bonds in a covalent crystal, or where some moments had turned over by themselves. Holes on separate anions were mostly tried only with parallel spins, so their net spin is undecided.", "known_error": "Against 60 measured levels of pairs, most of them in Si and none a deep one in an oxide, this method's HSE06 missed by 0.09 eV on average and by at most 0.42, so close levels or spins may be in the wrong order, and 14 of the 60 came out metastable or at or beyond a band's edge. Against 18 measured binding energies HSE06 missed by 0.21 eV on average and by at most 0.74, nearly always binding too strongly. Other functionals' values weren't checked against measurements. Levels in wide-gap oxides and nitrides are probably less sure, since they move with the share of exact exchange. The large cell moved about 95% of r²SCAN's levels and bindings by 0.09 eV or less, though it tends to move a layered host's further. Searching 61 defects again, with three times the random moves, found a lower state in HSE06 for 5 of them, by 0.2 to 0.5 eV, and at 7 of 183 stable charges.", "definitions": "The two parts are nearest neighbours of their kinds of site, and an interstitial lies beside its partner or on an atom beside it. A binding energy is the separate parts' energy less the pair's, so it's positive where they attract. At a fixed charge the parts share it in the cheapest way that their counted states allow, which may leave a hole (h⁺) or an electron (e⁻) to the crystal. At a given Fermi level each has its own stable charge, and electrons come and go at that level. A neutral defect is the lowest of its neutral state and its charged ones with their carriers given to the crystal, at the band's edge or self-trapped. Each charge has the lowest sites, shape and spin that were found for it, so a level may join states on unlike sites. Levels are thermodynamic. Stable charges, structures and unlabelled values are HSE06's. A level at or just beyond an edge is of a localised state, and may lie inside the real gap, above all where HSE06's is too narrow. Another functional's values are for the same charges, from its own valence band, and may lie outside its own gap. They're left out where no such state was obtained in it, or its lowest isn't counted. A state isn't counted if a carrier has over 30% of its weight spread on the far half of the atoms, so shallow, hydrogen-like levels are missing, and such a donor or acceptor shows as charged across the gap. Nor is one in which the host breaks down at an extreme charge, by joining its anions with more holes than the parts bring or by further atoms leaving their sites, though most that have a milder charge's shape do count, as do most pairs with v_O at +2. Such states weren't searched in full. A state's energy is its cell's less the perfect cell's, with its electrons exchanged at the valence band's top and no reservoir for its atoms. Its nearest atoms are in Å from its middle. An atom's moment is the spin in its share of the cell, which can be a neighbour's dangling bond's. A small v is a vacancy.", "notes_with_values_in_HSE06_unless_they_name_another_method": ["Some of these results are doubtful; see the notes after them."], "band_gap_eV": {"HSE06": 0.63, "r2SCAN": 0.29}, "binding_energies": {"at_fixed_charge": [{"reaction": "Be_Ga(-1) + Sn_In(+1) → Be_Ga–Sn_In(0)", "binding_eV": {"HSE06": 0.27, "r2SCAN": 0.26, "r2SCAN_in_the_large_cell": 0.25}}], "by_fermi_level_in_HSE06": [{"fermi_level": "the valence band's top", "reaction": "Be_Ga(-1) + Sn_In(+1) → Be_Ga–Sn_In(0)", "binding_eV": {"HSE06": 0.27}}, {"fermi_level": "mid-gap", "reaction": "Be_Ga(-1) + Sn_In(+1) → Be_Ga–Sn_In(0)", "binding_eV": {"HSE06": 0.27}}, {"fermi_level": "the conduction band's bottom", "reaction": "Be_Ga(-1) + Sn_In(+1) → Be_Ga–Sn_In(0)", "binding_eV": {"HSE06": 0.27}}], "between_neutral_defects_in_HSE06": {"binding_eV": {"HSE06": 0.89}, "with_their_carriers_in_the_crystal": ["Be_Ga(-1)", "Sn_In(+1)"]}}, "stable_charges_in_HSE06": [0], "charge_transition_levels": [], "parts_alone": {"Be_Ga": {"stable_charges_in_HSE06": [-1], "charge_transition_levels": []}, "Sn_In": {"stable_charges_in_HSE06": [1], "charge_transition_levels": []}}, "states": [{"method": "HSE06, with r²SCAN's change to the finer mesh in its energy", "charge": 0, "stable_for_fermi_levels_eV": [0.0, 0.63], "net_spin_μB": 0, "structure": "One Be lies on a 4-fold site of Ga, with 4 As at 2.30 to 2.36 Å. One Sn lies on a 4-fold site of In, with 4 As at 2.61 to 2.63 Å. Those two atoms are 4.11 Å apart.", "energy_eV": {"HSE06": 3264.777}, "of_which_Kumagai_Oba_correction_eV": 0, "nearest_atoms": ["Be 1.05 1.00 1.46", "Sn -1.05 -1.00 -1.46", "As 2.97 1.04 0.20", "As 1.02 -0.91 2.74", "As 1.01 2.95 2.72", "As -0.93 1.03 0.18", "As -1.05 -3.12 0.09", "As 1.03 -1.05 -3.06", "As -3.12 -1.04 -3.07"]}], "search": {"charges_tried": [-2, -1, 0, 1, 2], "r2SCAN_relaxations_in_the_small_cell": 205, "r2SCAN_relaxations_in_the_main_cell": 15, "HSE06_relaxations": 1}, "host_crystal": {"lattice": "relaxed in r²SCAN", "primitive_cell_Å": ["4.1527 0.0000 0.0000", "0.0000 4.1527 0.0000", "0.0000 0.0000 5.9236"], "atoms_Å": ["In 0.0000 0.0000 0.0000", "Ga 2.0764 2.0764 2.9618", "As 0.0000 2.0764 1.5987", "As 2.0764 0.0000 4.3249"], "static_permittivity_in_r2SCAN_xx_yy_zz": [13.7, 13.7, 13.3], "supercells": {"small": {"atoms": 64, "nearest_image_Å": 11.7}, "main": {"atoms": 216, "nearest_image_Å": 17.6, "matrix": [[3, -3, 0], [3, 3, 0], [0, 0, 3]], "k_point": [0.23, -0.23, -0.25]}, "large": {"atoms": 408, "nearest_image_Å": 24.2}}}, "notes_on_the_results": {"notes_with_values_in_HSE06_unless_they_name_another_method": ["Be_Ga–Sn_In(0) is metastable: in r²SCAN the same atoms are 0.12 eV lower as another defect, which isn't counted and wasn't itself searched. There: One In lies on a 4-fold site of Ga, with 4 As at 2.62 to 2.67 Å. One Be lies on a 4-fold site of In, with 4 As at 2.29 to 2.36 Å. One Sn lies on a 4-fold site of In, with 4 As at 2.61 to 2.63 Å."]}, "run_times": ["search of many r²SCAN relaxations, four at a time, in the small cell, 9 runs (64 atoms): 863 to 2,358 s each on 16 vCPUs (AMD EPYC).", "r²SCAN relaxation, in the main cell, 16 runs: 7 to 18 s each on one H100.", "HSE06 band edges, in the primitive cell (4 atoms): 13 s on 32 vCPUs (AMD EPYC).", "r²SCAN band edges, in the primitive cell, 2 runs (4 atoms): 5 to 14 s each on 32 vCPUs (AMD EPYC).", "HSE06 relaxation, in the main cell, 2 runs: 20 s each on one H100.", "r²SCAN single point, in the main cell on 2×2×2 k-points, 5 runs: 12 to 13 s each on one H100.", "r²SCAN single point, in the main cell: 5 s on one H100.", "r²SCAN relaxation, in the large cell, 2 runs: 15 to 17 s each on one H100."]}